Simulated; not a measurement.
{"molecule": "NbF5(SMe2)", "what": "The cross section and rate for the ionisation of (dimethyl sulfide)pentafluoroniobium by electrons, with its polarisability, in the gas", "formula": "C2H6F5NbS", "ligands": {"SMe2": "dimethyl sulfide"}, "about": "Each species is calculated as one molecule in vacuum, in its lowest form found. Molecules are chosen to fill series, and some have never been made.", "series": ["The ions of NbF5L (L neutral), in the gas"], "method": {"structure": "The lowest form found of the neutral, a singlet, from starts that the learned potential OrbMol-v2 proposed. It was relaxed in ωB97X-D3(BJ), in PySCF.", "cross_section": "The binary-encounter-Bethe (BEB) model of Kim and Rudd (Phys. Rev. A 50, 3954), a formula with no fitted constant, on the binding and kinetic energies of Hartree–Fock orbitals from PySCF 2.15.1. Those are in def2-TZVP. The level with the largest share (96%) of the orbital that ωB97X-D3(BJ)'s ion lacks is moved to ωB97M-V's vertical ionisation energy, as is any that lies above that, and the others keep Hartree–Fock's energies, which are often too deep. The rates depend strongly on those levels, so they're rougher than the peak. It's the total over all the ions that a collision gives, but leaves out excitation followed by autoionisation. Orbitals of like energies are listed together. Atoms beyond Ne have that basis uncontracted, and SBKJC core potentials, after Huo and Kim (Chem. Phys. Lett. 319, 576). Ionisation from those cores is left out.", "on_G₀W₀'s_levels": "The same sum, on ωB97X-D3(BJ)'s orbitals in that basis, with their binding energies from PySCF's G₀W₀ (density-fitted, by analytic continuation), and with no level moved. Each estimates a band of the photoelectron spectrum, without spin–orbit coupling, though beyond about 20 eV a real band often breaks up into satellites. Levels that DFT puts deeper than 40 eV only keep DFT's energies, and are marked so. A level's make-up is Löwdin's, in the free atoms' orbitals.", "dipole_and_polarisability": "ωB97M-V without its VV10 term, in PySCF, with all electrons in x2c-TZVPPall and diffuse functions. The polarisability is the electronic part alone, from the dipole in small static fields."}, "checks_against_measurements": ["On 1 measured peak cross section of a transition metal's compound, BEB on Hartree–Fock's levels is off by 0.30 Å² (2.0%), but that is too few to judge. BEB on G₀W₀'s levels is off by 9.7%.", "The rates, and the cross sections away from the peak, aren't checked.", "On 23 measured first photoelectron bands of transition metals' compounds (mostly closed shells), G₀W₀ is off by a mean of 0.25 eV (2.6%) and at most 0.7 eV, which passes the limit of 5% that was set beforehand. Their deeper levels aren't checked.", "On 16 measured polarisabilities (of hydrides, halides, three metallocenes and OsO4), ωB97M-V is off by a mean of 0.31 Å³ (3.6%), which passes the limit of 6% that was set beforehand, as do its trends. It had no case like this one, so this counts as unchecked."], "vertical_ionisation_energy_eV": {"ωB97M-V": 10.43, "PBE0-D3(BJ)": 10.28, "r²SCAN-D4": 10.1, "B2GP-PLYP-D3(BJ)": 10.4}, "Hartree–Fock_orbitals_[binding_eV,kinetic_eV,electrons]": [[11.4, 26.1, 2, "moved to the ionisation energy"], [13.5, 28.8, 2], [14.7, 29.7, 2], [16.3, 31.6, 2], [16.6, 45.6, 2], [16.7, 78.2, 2], [17.0, 55.4, 4], [17.3, 84.5, 6], [17.7, 61.5, 2], [17.8, 77.9, 6], [18.3, 60.1, 2], [19.1, 75.9, 4], [19.4, 70.7, 4], [20.1, 77.1, 4], [23.3, 26.1, 2], [26.9, 34.1, 2], [30.5, 21.5, 2], [41.4, 106.7, 4], [42.7, 104.7, 6], [52.0, 48.5, 6], [81.1, 31.4, 2], [307.1, 435.9, 4], [715.5, 1013.4, 10]], "BEB_cross_section_Å²": {"12 eV": 0.214, "15 eV": 0.72, "20 eV": 2.72, "30 eV": 7.81, "50 eV": 13.0, "70 eV": 15.0, "100 eV": 15.7, "200 eV": 13.8, "500 eV": 8.81, "1000 eV": 5.54}, "its_peak": {"eV": 100, "Å²": 15.7}, "BEB_rate_coefficient_for_Maxwellian_electrons_m³_per_s": {"kT = 2 eV": {"value": 1.3e-16, "with_the_methods'_highest_and_lowest_ionisation_energies": [1.3e-16, 1.5e-16]}, "kT = 3 eV": {"value": 1.3e-15, "with_the_methods'_highest_and_lowest_ionisation_energies": [1.3e-15, 1.4e-15]}, "kT = 5 eV": {"value": 1.1e-14, "with_the_methods'_highest_and_lowest_ionisation_energies": [1.1e-14, 1.1e-14]}, "kT = 10 eV": {"value": 7.5e-14, "with_the_methods'_highest_and_lowest_ionisation_energies": [7.5e-14, 7.7e-14]}}, "on_G₀W₀'s_levels": {"G₀W₀_levels_[binding_eV,kinetic_eV,electrons,make-up]": [[10.7, 28.4, 2, "74% S 3p"], [12.7, 32.6, 2, "47% S 3p, 22% C 2p"], [13.9, 46.2, 2, "42% C 2p, 25% F 2p"], [14.0, 78.5, 2, "78% F 2p"], [14.6, 84.6, 10, "93% F 2p"], [15.1, 75.3, 6, "82% F 2p"], [15.4, 48.8, 2, "38% F 2p, 37% C 2p"], [15.7, 37.5, 2, "44% C 2p, 20% H 1s"], [16.1, 75.3, 2, "80% F 2p"], [16.2, 42.8, 2, "38% C 2p, 29% F 2p"], [16.4, 51.2, 2, "43% F 2p, 27% C 2p"], [16.7, 57.9, 2, "56% F 2p"], [16.7, 66.8, 4, "72% F 2p, 22% Nb 4d"], [17.2, 64.8, 2, "60% F 2p"], [17.3, 77.5, 2, "76% F 2p"], [20.8, 27.1, 2, "28% S 3s, 24% H 1s"], [23.9, 35.0, 2, "53% C 2s, 34% H 1s"], [26.3, 21.4, 2, "39% S 3s, 30% C 2s"], [35.2, 109.7, 4, "93% F 2s"], [36.2, 106.3, 6, "86% F 2s"], [45.8, 46.7, 6, "92% Nb 4p", "DFT's"], [70.8, 31.3, 2, "97% Nb 4s", "DFT's"], [281.0, 435.5, 4, "99% C 1s", "DFT's"], [673.8, 1012.9, 10, "100% F 1s", "DFT's"]], "BEB_cross_section_Å²": {"12 eV": 0.161, "15 eV": 0.832, "20 eV": 4.28, "30 eV": 10.3, "50 eV": 16.2, "70 eV": 18.3, "100 eV": 18.9, "200 eV": 16.3, "500 eV": 10.3, "1000 eV": 6.43}, "its_peak": {"eV": 95, "Å²": 18.9}, "BEB_rate_coefficient_for_Maxwellian_electrons_m³_per_s": {"kT = 2 eV": 1.5e-16, "kT = 3 eV": 1.7e-15, "kT = 5 eV": 1.5e-14, "kT = 10 eV": 9.9e-14}, "agreement": "Its first level, at 10.68 eV, is 2% above ωB97M-V's vertical ionisation energy. Its peak is 20% above that on Hartree–Fock's levels, and its rate at kT = 3 eV is 35% above theirs."}, "in_ωB97M-V": {"dipole_moment_D": 4.71, "mean_polarisability_Å³": 13.2}, "atoms_in_ωB97X-D3(BJ)_Å": "Nb 0.000 0.000 0.000; F -1.419 1.014 -0.597; F 0.187 0.830 1.682; F 0.214 -1.105 -1.489; F 1.427 1.046 -0.620; F -0.929 -1.391 0.847; C 1.461 -1.989 2.537; S 2.076 -1.423 0.950; C 3.215 -0.138 1.473; H 1.002 -1.154 3.084; H 2.289 -2.426 3.111; H 0.702 -2.755 2.336; H 4.029 -0.592 2.054; H 3.619 0.326 0.565; H 2.684 0.618 2.066", "run_times": ["ωB97X-D3(BJ) relaxations of a neutral species, with its vibrations, and its single points in four functionals and with spin–orbit coupling, and its ions at that structure, its Hartree–Fock orbitals and its dipole in small fields, in PySCF (15 atoms): 1,121 s on 8 vCPUs (AMD EPYC).", "ωB97X-D3(BJ) single points of a neutral and its cation, with the neutral's Hartree–Fock orbitals and G0W0 levels, in PySCF (15 atoms): 658 s on 8 vCPUs (AMD EPYC)."]}